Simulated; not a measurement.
{"formula": "Yb3Pt4", "space_group": "R-3", "property": "a calculation that gave no result", "of": {"calculation": "a calculation of field gradients", "settings": {"element": "Pt", "spin_orbit": false}}, "method": {"name": "a calculation of field gradients, for the crystal as relaxed in r²SCAN", "program": "dft"}, "notes": ["The remaining notes are on the crystal's structure and ground state.", "r²SCAN binds trivalent Yb too weakly, by about 0.6 eV for each Yb atom beyond its usual error, and divalent YbCl₂ by 0.4, in our tests against measurement. It also puts Yb's filled 4f levels too high, which narrows the gap of a compound of divalent Yb or closes it.", "r²SCAN can give a metal moments that are too large, or that the real one lacks, and can choose the wrong order."], "caution": "The crystal's structure or ground state is in some doubt; see the notes after the results.", "structure": {"cell": {"a": 13.082, "c": 5.644}, "sites": [["Yb", "18f", 0.0443, 0.2107, 0.2362], ["Pt", "3a", 0, 0, 0], ["Pt", "3b", 0, 0, 0.5], ["Pt", "18f", 0.0543, 0.274, 0.719]], "relaxed_in": "r²SCAN", "starting_structure": "a measured one from the Crystallography Open Database"}, "ground_state": {"method": "r²SCAN", "program": "dft", "energy_above_hull_meV_per_atom": 65, "magnetic_order": "antiferromagnetic", "kind_of_order_is_decided_in_this_method": false}, "notes_on_the_results": {"notes": ["It was stopped before it finished.", "The remaining notes are on the crystal's structure and ground state.", "The magnetic order is undecided, since the lowest states are too close to rank with confidence."]}, "run_times": {"this_calculation": ["r²SCAN single point with electric field gradients, with its SCF unconverged, 3 runs (28 atoms, spin-polarised, 800 eV cutoff): from 27 min (96 k-points) to 1.9 h (192 k-points) on 32 vCPUs (Intel Xeon), summing to 3.3 h.", "r²SCAN single point with electric field gradients, out of memory (28 atoms, 96 k-points, spin-polarised, 800 eV cutoff): 2 s on 16 vCPUs (AMD EPYC).", "Together these used 104 vCPU-hours."]}}